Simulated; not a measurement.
{"title": "P in place of Si, by its depth in Si(001)-2×1, with its top layer of P", "sort": "surface segregation", "process": "epitaxy on Si from the vapour, or its doping, pretreatment or contamination", "equation": "P (deep) + Si (shallow) → P (shallow) + Si (deep)", "surface": "Si(001)-2×1, with its top layer of P: rows of dimers, eight to a cell. It is clean.", "series": [{"series": "surface segregation, as the top layers change (dopant: P; crystal: Si; face: (001)-2×1; cover: none)", "what_changes": "the top layers", "here": "with its top layer of P, where the dopant replaces only Si, whose outermost layer is the buried second one"}, {"series": "surface segregation, as the dopant changes (crystal: Si; face: (001)-2×1; cover: none; top layers: with its top layer of P; where the dopant replaces only Si, whose outermost layer is the buried second one)", "what_changes": "the dopant", "here": "P"}], "method": {"slab": "The slab has 14 atomic layers, and was built at the bulk's r²SCAN+rVV10 lattice constants. Its lowest two layers are held, as is the underside's ending of H. The top's reconstruction and cover were chosen, and weren't tested against others. The dopant was relaxed from the lattice's sites. No other form, such as an interstitial, was searched for. For this record DFT relaxed all but the 64 held atoms of the slab's 256 (Si₂₀₇P₁₇H₃₂), in a periodic cell of 15.37 by 15.37 Å at 90° (2.36 nm²) that is 32.5 Å high.", "dft": "Plane-wave PAW DFT in our DFT code, with a cutoff of 510 eV (around which the plane waves fade out), the single k-point (0.25, 0.25), Gaussian smearing of 0.02 eV and a dipole correction. Structures were converged on r²SCAN+rVV10's own forces, to 0.03 eV/Å unless a doubt says otherwise, by our optimiser, in which a learned potential only chooses the next point. Each energy is then a single point with a search for lower electronic states, magnetic ones included. The values in HSE06-D3(BJ), rev-vdW-DF2 and RPBE are such single points on r²SCAN+rVV10's structures, and not those methods' own minima or saddles. RPBE has no dispersion term, so can put a state that dispersion binds, as it does a large adsorbed molecule, far too high. The values on a finer k-mesh are single points on the same structures.", "search": "Each slab was relaxed by DFT from the built lattice, with no search for rebuilt forms, so a lower form may exist.", "warnings": "The optimiser's points go through the program's interface for dynamics, which can warn of a trajectory's energy whenever the search jumps to an unrelated structure. A real change of electronic state at a given structure shows against its single point, and is then listed as a doubt."}, "known_errors": ["This sort of step missed our check against measurements. Against 6 measured segregation enthalpies on Si(001) and Ge(001), r²SCAN+rVV10 was off by 0.29 eV on average (53% of their mean size), and too low in 4. On the same structures the error was 0.30 eV (53%) in HSE06-D3(BJ), 0.26 eV (47%) in rev-vdW-DF2, 0.28 eV (51%) in RPBE. Of 9 differences over 0.3 eV between those cases, r²SCAN+rVV10 had the right sign in 8, and was off by 0.39 eV (72%) on average. The references are all one laboratory's, from growth that may not have reached equilibrium, and no compound was checked.", "On our structures, mostly of non-metals, VASP's single points repeated 133 of r²SCAN+rVV10's barriers to 0.008 eV on average (1% of their mean size), and 159 reaction energies to 0.012 eV (1%). A finer k-mesh moved such values by under 0.01 eV on average (under 1%), and by 0.17 eV at most.", "Segregation energies can depend more on the k-mesh than that average, where the dopant gives a carrier. A dopant can also give its carrier to the surface's own states, and its energy then needn't have levelled off by the deep reference's layer.", "Energies are electronic ones, extrapolated to no smearing, with no zero-point, thermal or entropy terms and no spin–orbit coupling. They hold for this slab and coverage, and the slab's size wasn't varied for this case."], "doubts": ["Some of these results are doubtful; see the notes after them."], "values": [{"quantity": "segregation energy to the second atomic layer", "definition": "The neutral slab's energy with the P atom there, less that with it in the ninth atomic layer, so it's negative where the shallower site is favoured. There is one P atom to 236 Å² of the face, so neither state is the dilute bulk's.", "eV": {"r²SCAN+rVV10": 0.25, "HSE06-D3(BJ)": 0.2, "rev-vdW-DF2": 0.27, "RPBE": 0.26, "r²SCAN+rVV10 on a finer k-mesh": 0.42}, "agreement": "The slab's 3 methods with dispersion agree on the sign, and span 0.07 eV, or 28% of r²SCAN+rVV10's value. RPBE, without dispersion, has the same sign as r²SCAN+rVV10."}, {"quantity": "segregation energy to the third atomic layer (between the dimer rows)", "definition": "As for the value before, at this site.", "eV": {"r²SCAN+rVV10": 0.26, "HSE06-D3(BJ)": 0.21, "rev-vdW-DF2": 0.27, "RPBE": 0.29, "r²SCAN+rVV10 on a finer k-mesh": 0.33}, "agreement": "The slab's 3 methods with dispersion agree on the sign, and span 0.06 eV, or 23% of r²SCAN+rVV10's value. RPBE, without dispersion, has the same sign as r²SCAN+rVV10."}, {"quantity": "segregation energy to the third atomic layer (under a dimer row)", "definition": "As for the value before, at this site.", "eV": {"r²SCAN+rVV10": -0.48, "HSE06-D3(BJ)": -0.61, "rev-vdW-DF2": -0.36, "RPBE": -0.31, "r²SCAN+rVV10 on a finer k-mesh": -0.42}, "agreement": "The slab's 3 methods with dispersion agree on the sign, and span 0.25 eV, or 52% of r²SCAN+rVV10's value. RPBE, without dispersion, has the same sign as r²SCAN+rVV10."}, {"quantity": "segregation energy to the fourth atomic layer (between the dimer rows)", "definition": "As for the value before, at this site.", "eV": {"r²SCAN+rVV10": 0.15, "HSE06-D3(BJ)": 0.08, "rev-vdW-DF2": 0.19, "RPBE": 0.25, "r²SCAN+rVV10 on a finer k-mesh": 0.18}, "agreement": "The slab's 3 methods with dispersion agree on the sign, and span 0.11 eV, or 73% of r²SCAN+rVV10's value. RPBE, without dispersion, has the same sign as r²SCAN+rVV10."}, {"quantity": "segregation energy to the fourth atomic layer (under a dimer row)", "definition": "As for the value before, at this site.", "eV": {"r²SCAN+rVV10": -0.28, "HSE06-D3(BJ)": -0.4, "rev-vdW-DF2": -0.19, "RPBE": -0.12, "r²SCAN+rVV10 on a finer k-mesh": -0.24}, "agreement": "The slab's 3 methods with dispersion agree on the sign, and span 0.21 eV, or 75% of r²SCAN+rVV10's value. RPBE, without dispersion, has the same sign as r²SCAN+rVV10."}, {"quantity": "segregation energy to the sixth atomic layer", "definition": "As for the value before, at this site.", "eV": {"r²SCAN+rVV10": -0.03, "HSE06-D3(BJ)": -0.11, "rev-vdW-DF2": 0.02, "RPBE": 0.08, "r²SCAN+rVV10 on a finer k-mesh": -0.03}, "agreement": "The slab's 3 methods with dispersion lie on both sides of zero, and span 0.13 eV."}], "notes": ["HSE06-D3(BJ)'s values are less sure, since the program warned of the state “P in the third atomic layer (between the dimer rows)”, the state “P in the third atomic layer (under a dimer row)”, the state “P in the fourth atomic layer (between the dimer rows)”, the state “P in the fourth atomic layer (under a dimer row)”, the state “P in the sixth atomic layer” and the state “P in the ninth atomic layer” (gap may close)."], "states": {"about": "All of these are r²SCAN+rVV10's, unless a key names another method. An atom's number is its place in the cell, and a bonded neighbour is any atom within about 1.3 times the sum of the covalent radii, which at a saddle can be a mere contact. Bader's charges are left out where their basins were doubtful, and on a slab with covalent bonds between like atoms, where their signs can mislead. Löwdin's are on another scale, and are too positive by the electrons that their orbitals miss, as their mean shows. Atoms' moments are Hirshfeld's. A slab's gap and edges are those of the whole thin slab at its k-points, surface states and underside included, so they aren't the material's own. Those points omit Γ, so they can overstate even the slab's gap, and serve only to compare states. The dipole is the whole cell's, and is positive where its positive end is on top.", "each": [{"state": "P in the second atomic layer", "formula": "Si₂₀₇P₁₇H₃₂", "forms_relaxed_by_dft": 5, "bonded_neighbours_Å": {"P23": "Si39 2.27, Si38 2.35, P11 2.30"}, "loewdin_charges_e": {"P23": 0.02, "mean of all atoms": 0.04}, "moments_muB": {"cell": 1.0, "P7": 0.35, "P23": 0.13}, "gap_eV": {"r²SCAN+rVV10": 0.52, "HSE06-D3(BJ)": 0.85}, "band_edges_from_the_vacuum_eV": {"r²SCAN+rVV10": {"highest_filled": -5.28, "lowest_empty": -4.76}, "HSE06-D3(BJ)": {"highest_filled": -5.44, "lowest_empty": -4.59}}, "dipole_e_Å": -1.11, "positions_Å": "P11 8.39 7.75 24.45; P23 7.81 5.87 23.25; Si38 5.78 5.84 22.07; Si39 9.52 5.77 21.76"}, {"state": "P in the third atomic layer (between the dimer rows)", "formula": "Si₂₀₇P₁₇H₃₂", "forms_relaxed_by_dft": 2, "bonded_neighbours_Å": {"P38": "Si58 2.37, Si54 2.37, Si22 2.44, Si23 2.44"}, "loewdin_charges_e": {"P38": -0.01, "mean of all atoms": 0.04}, "moments_muB": {"cell": 1.0}, "gap_eV": {"r²SCAN+rVV10": 0.11, "HSE06-D3(BJ)": 0.22}, "band_edges_from_the_vacuum_eV": {"r²SCAN+rVV10": {"highest_filled": -4.82, "lowest_empty": -4.71}, "HSE06-D3(BJ)": {"highest_filled": -4.75, "lowest_empty": -4.53}}, "dipole_e_Å": -1.09, "positions_Å": "Si22 3.58 5.77 23.18; Si23 7.95 5.76 23.18; P38 5.76 5.77 22.10; Si54 5.77 3.85 20.70; Si58 5.77 7.68 20.70"}, {"state": "P in the third atomic layer (under a dimer row)", "formula": "Si₂₀₇P₁₇H₃₂", "forms_relaxed_by_dft": 2, "bonded_neighbours_Å": {"P39": "Si55 2.28, Si59 2.28, Si23 2.29, Si24 2.29"}, "loewdin_charges_e": {"P39": 0.03, "mean of all atoms": 0.04}, "moments_muB": {"cell": 1.0}, "gap_eV": {"r²SCAN+rVV10": 0.09, "HSE06-D3(BJ)": 0.2}, "band_edges_from_the_vacuum_eV": {"HSE06-D3(BJ)": {"highest_filled": -4.7, "lowest_empty": -4.5}}, "dipole_e_Å": -1.09, "positions_Å": "Si23 7.93 5.77 23.19; Si24 11.28 5.77 23.19; P39 9.61 5.77 21.63; Si55 9.61 3.86 20.37; Si59 9.61 7.67 20.37"}, {"state": "P in the fourth atomic layer (between the dimer rows)", "formula": "Si₂₀₇P₁₇H₃₂", "forms_relaxed_by_dft": 2, "bonded_neighbours_Å": {"P58": "Si74 2.37, Si75 2.37, Si42 2.38, Si38 2.38"}, "loewdin_charges_e": {"P58": 0.02, "mean of all atoms": 0.04}, "moments_muB": {"cell": 0.96}, "gap_eV": {"r²SCAN+rVV10": 0.06, "HSE06-D3(BJ)": 0.14}, "band_edges_from_the_vacuum_eV": {"HSE06-D3(BJ)": {"highest_filled": -4.66, "lowest_empty": -4.52}}, "dipole_e_Å": -1.12, "positions_Å": "Si38 5.76 5.78 22.09; Si42 5.76 9.60 22.09; P58 5.76 7.69 20.67; Si74 3.92 7.69 19.19; Si75 7.61 7.69 19.19"}, {"state": "P in the fourth atomic layer (under a dimer row)", "formula": "Si₂₀₇P₁₇H₃₂", "forms_relaxed_by_dft": 2, "bonded_neighbours_Å": {"P59": "Si43 2.29, Si39 2.29, Si75 2.32, Si76 2.32"}, "loewdin_charges_e": {"P59": 0.04, "mean of all atoms": 0.04}, "moments_muB": {"cell": 0.98}, "gap_eV": {"r²SCAN+rVV10": 0.07, "HSE06-D3(BJ)": 0.16}, "band_edges_from_the_vacuum_eV": {"HSE06-D3(BJ)": {"highest_filled": -4.69, "lowest_empty": -4.53}}, "dipole_e_Å": -1.13, "positions_Å": "Si39 9.61 5.78 21.64; Si43 9.61 9.59 21.64; P59 9.61 7.69 20.38; Si75 7.60 7.69 19.21; Si76 11.61 7.69 19.21"}, {"state": "P in the sixth atomic layer", "formula": "Si₂₀₇P₁₇H₃₂", "forms_relaxed_by_dft": 2, "bonded_neighbours_Å": {"P87": "Si102 2.32, Si75 2.34, Si71 2.34, Si103 2.37"}, "loewdin_charges_e": {"P87": 0.02, "mean of all atoms": 0.04}, "moments_muB": {"cell": 0.81}, "gap_eV": {"r²SCAN+rVV10": 0.04, "HSE06-D3(BJ)": 0.11}, "band_edges_from_the_vacuum_eV": {"HSE06-D3(BJ)": {"highest_filled": -4.65, "lowest_empty": -4.54}}, "dipole_e_Å": -1.18, "positions_Å": "Si71 7.61 3.86 19.18; Si75 7.60 7.68 19.18; P87 7.63 5.77 17.83; Si102 5.77 5.77 16.44; Si103 9.61 5.76 16.53"}, {"state": "P in the ninth atomic layer", "formula": "Si₂₀₇P₁₇H₃₂", "forms_relaxed_by_dft": 2, "bonded_neighbours_Å": {"P139": "Si122 2.34, Si151 2.35, Si155 2.35, Si123 2.36"}, "loewdin_charges_e": {"P139": 0.02, "mean of all atoms": 0.04}, "gap_eV": {"r²SCAN+rVV10": 0.0, "HSE06-D3(BJ)": 0.1}, "band_edges_from_the_vacuum_eV": {"HSE06-D3(BJ)": {"highest_filled": -4.63, "lowest_empty": -4.53}}, "dipole_e_Å": -1.17, "positions_Å": "Si122 5.77 7.69 15.08; Si123 9.61 7.68 15.15; P139 7.70 7.69 13.75; Si151 7.70 5.77 12.40; Si155 7.69 9.61 12.40"}]}, "notes_on_the_results": {"doubts": ["The repeat by r²SCAN+rVV10 on a finer k-mesh moves the segregation energy to the second atomic layer by over 0.15 eV."]}, "run_times": ["a run of our DFT code that needed more memory, 16 runs (256 atoms): 306 to 1,257 s each on 16 vCPUs (AMD EPYC, Intel Xeon).", "r²SCAN+rVV10 relaxation in our DFT code, with the learned potential PET-MAD choosing the steps, 16 runs (256 atoms): 334 to 930 s each on 32 vCPUs (AMD EPYC, Intel Xeon).", "r²SCAN+rVV10 single point in our DFT code, with a search for lower electronic states, 17 runs (256 atoms): 290 to 1,462 s each on 16 vCPUs (AMD EPYC, Intel Xeon).", "r²SCAN+rVV10 relaxation in our DFT code, with the learned potential PET-MAD choosing the steps (256 atoms): 896 s on 16 vCPUs (AMD EPYC).", "rev-vdW-DF2 single point in our DFT code, with a search for lower electronic states, 7 runs (256 atoms): 291 to 600 s each on 16 vCPUs (AMD EPYC, Intel Xeon).", "RPBE single point in our DFT code, with a search for lower electronic states, 7 runs (256 atoms): 185 to 580 s each on 16 vCPUs (AMD EPYC, Intel Xeon).", "HSE06-D3(BJ) single point in our DFT code, with a search for lower electronic states, 7 runs (256 atoms): 31 to 38 s each on one H200.", "r²SCAN+rVV10 single point in our DFT code, with a search for lower electronic states, 6 runs (256 atoms): 407 to 1,103 s each on 60 vCPUs (AMD EPYC).", "a run of our DFT code that needed more memory (256 atoms): 734 s on 60 vCPUs (AMD EPYC).", "r²SCAN+rVV10 single point in our DFT code, with a search for lower electronic states (256 atoms): 849 s on 32 vCPUs (AMD EPYC)."]}